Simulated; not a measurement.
{"formula": "CaSc2ZrO6", "space_group": "R3", "property": "electronic permittivity and Born charges", "method": {"name": "HSE06 perturbation theory, with the ions held, on the structure from r²SCAN", "program": "dft", "known_error": "In our tests of HSE06 on 19 crystals without moments, the electronic permittivity was typically 2% from the measured one, and at worst 35% too low."}, "notes": ["The indices and the reflectance, at normal incidence, hold well below the gap and above the vibrations, and the polarisability is by Clausius and Mossotti's relation. A single permittivity is a mean over directions, and the single index and the reflectance follow from the mean electronic permittivity. The principal indices are listed lowest first, and the birefringence is their spread.", "Tensors have x along a and y in the plane of a and b, and a Born tensor is that of the atom at its site's listed position, with a row for each direction of the field. An element's sites are numbered in the structure's order.", "The structure's stability wasn't tested in HSE06.", "The remaining notes are on the crystal's structure and ground state.", "The gap in r²SCAN is typically 20 to 30% too narrow, by our tests."], "structure": {"cell": {"a": 5.476, "c": 14.448}, "sites": [["Ca", "3a", 0, 0, 0], ["Sc", "3a", 0, 0, 0.2203], ["Sc", "3a", 0, 0, 0.7224], ["Zr", "3a", 0, 0, 0.5124], ["O", "9b", 0.0236, 0.3503, 0.7896], ["O", "9b", 0.0767, 0.7132, 0.2839]], "relaxed_in": "r²SCAN", "starting_structure": "a calculated one from the Alexandria database"}, "values": {"electronic_permittivity": 3.89, "refractive_index": 1.97, "principal_refractive_indices": [1.933, 1.991, 1.991], "birefringence": 0.059, "reflectance_below_the_gap": 0.107, "electronic_polarisability_Å3_per_formula_unit": 14.6, "electronic_permittivity_tensor": [[3.96, 0, 0], [0, 3.96, 0], [0, 0, 3.73]], "born_charges_e": [{"site": "Ca", "mean": 2.49, "tensor": [[2.55, 0.09, 0], [-0.09, 2.55, 0], [0, 0, 2.37]]}, {"site": "Sc1", "mean": 3.73, "tensor": [[4.1, -0.2, 0], [0.2, 4.1, 0], [0, 0, 2.98]]}, {"site": "Sc2", "mean": 3.93, "tensor": [[3.74, -0.09, 0], [0.09, 3.74, 0], [0, 0, 4.29]]}, {"site": "Zr", "mean": 4.86, "tensor": [[5.09, 0.19, 0], [-0.19, 5.09, 0], [0, 0, 4.4]]}, {"site": "O1", "mean": -2.52, "tensor": [[-2.94, 0.02, 0.62], [0.04, -2.38, -0.52], [0.77, -0.59, -2.23]]}, {"site": "O2", "mean": -2.48, "tensor": [[-2.9, 0.49, -0.06], [0.47, -2.1, 0.38], [-0.08, 0.4, -2.45]]}]}, "ground_state": {"method": "r²SCAN", "program": "dft", "energy_above_hull_meV_per_atom": 41, "magnetic_order": "none"}, "run_times": {"this_property": ["HSE06 single point (10 atoms, 25 k-points): 5 s on 16 vCPUs (Intel Xeon).", "HSE06 DFPT permittivity and Born charges with their ground state (10 atoms, 25 k-points, further k-points of its own for the field's response): 19 s on 16 vCPUs (Intel Xeon).", "Together these used 6.4 vCPU-minutes."]}}